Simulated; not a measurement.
{"formula": "Mn4ZnInC2", "space_group": "P-6m2", "property": "optical response and colour of a metal", "method": {"name": "r²SCAN", "program": "dft", "known_error": "In our tests on 21 metals, its reflectance near 633 nm missed the measured one by 4 percentage points in the median, but by 19 to 28 in copper, TiN and AuAl₂, and in an earlier test by 38 in VN."}, "notes": ["The spectrum is that of independent particles, without local fields or spin–orbit coupling. The free electrons' damping isn't calculated, but taken as 0.1 eV. The transitions between bands are smeared by 0.1 eV, and their lifetimes, which would smooth peaks and dips, are left out.", "A reflectance is a flat surface's at normal incidence, and the colour is that of its mirror reflection in daylight. They and ε are means over polarisations. The film is free-standing and has that mean ε, and the sunlight is AM1.5G. The sphere is far smaller than the wavelength, and a value for a range is a mean over photon energy.", "These are the figures of the magnetic order that is given, and can change much with that order. The plasma energy and colour can be far off if the moments are false.", "The lowest plasmon is taken as the first energy at which ε₁ rises through zero with an ε₂ under 2, or under 5 if that zero is sharp. The strongest peak of energy loss can lie far higher. Over 8 eV ε₁ often grazes zero, so the plasmon can be many eV wide, and another zero could have counted. Its energy hasn't been tested against measurement.", "The remaining notes are on the crystal's structure and ground state.", "r²SCAN can give a metal moments that are too large, or that the real one lacks, and can choose the wrong order."], "values": {"unscreened_plasma_energy_of_free_electrons_eV": 2.5, "polarisation_of_plasmon_and_onset": "none, as they are those of the mean ε", "lowest_plasmon_eV": 12.71, "interband_onset_eV": null, "reflectance_percent": {"450 nm": 48, "550 nm": 51, "633 nm": 51, "650 nm": 52}, "permittivity_at_633_nm": {"ε1": 4.4, "ε2": 21}, "interband_ε2": {"0.5 eV": 45, "0.75 eV": 71, "1 eV": 34, "1.25 eV": 31, "1.5 eV": 25, "2 eV": 21, "3 eV": 16, "5 eV": 12}, "colour_CIELAB": {"L*": 77, "a*": -2, "b*": 3, "C*": 3}, "sunlight_absorbed_by_an_opaque_piece_percent": 45, "daylight_through_a_10_nm_film_percent": 22, "width_of_hyperbolic_range_eV": 0.0, "absorption_of_a_small_sphere_in_water_um2_per_um3": {"400 to 700 nm": 13, "700 to 1350 nm": 5.1}, "mean_interband_ε2_from_800_to_2500_nm": 44}, "structure": {"cell": {"a": 2.95, "c": 12.952}, "sites": [["Mn", "2g", 0, 0, 0.3223], ["Mn", "2h", "1/3", "2/3", 0.1618], ["Zn", "1a", 0, 0, 0], ["In", "1d", "1/3", "2/3", 0.5], ["C", "2i", "2/3", "1/3", 0.2417]], "relaxed_in": "r²SCAN", "starting_structure": "a calculated one from the Open Quantum Materials Database"}, "ground_state": {"method": "r²SCAN", "program": "dft", "energy_above_hull_meV_per_atom": 39, "magnetic_order": "antiferromagnetic"}, "notes_on_the_results": {"notes": ["The mean ε₁ first rises through zero at 0.28 eV, but with an ε₂ of 41 that is too damped to count as a plasmon. The lowest zero that is sharp, or has little loss, is the plasmon at 12.71 eV.", "Up to 8 eV, the mean ε₂ of the transitions between bands has local peaks of 72 at 0.7 eV and 16 at 4.1 eV. It is already over 1 at 0.3 eV, the lowest energy that is looked at, so no onset is given. A clear window, in which it stays under 1 just above the plasmon, is looked for only where the plasmon lies under 5 eV.", "At 633 nm, depending on the polarisation, it reflects 54% across c and 45% along c, a contrast of 8 points by the unrounded values.", "Between 0.5 and 5 eV, a small sphere of it in water absorbs with its most prominent peak at 3.60 eV, where its cross-section for each volume is 29 μm² per μm³ and ε is 0.87 + 12i for the polarisation that absorbs most. By 5 eV that cross-section has risen further, to 45. The sphere's plasmon needs ε₁ near −3.5 and a small ε₂.", "From 4.02 eV to 4.69 eV, ε₁ is negative for one polarisation and positive for another, and that is the widest of several such stretches. But to count as hyperbolic it has to be larger in size than ε₂ in both, and no such range is 0.05 eV wide. Within that stretch it comes nearest at 4.56 eV, where ε is −2.1 + 12i across c and 2.5 + 14i along c."]}, "run_times": {"this_property": ["r²SCAN single point with independent-particle optics (8 atoms, 1,156 k-points, 99 bands, k·p interpolation between the k-points, spin-polarised): 66 s on 16 vCPUs (AMD EPYC)."]}}